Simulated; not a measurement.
{"material": "amorphous SiO₂/largely crystalline HfO₂ with an oxide layer of 75% Sn and 25% Tm", "family": "dipole layers between amorphous silica and largely crystalline hafnia", "design": {"dopant": "Sn", "codopant": "Tm", "share": 25}, "added_cations_1e14_per_cm2": {"Sn": 5.44, "Tm": 1.81}, "method": "Learned potentials made this structure. NEP89 quenched the two films, and PET-MAD relaxed them, and then, with every mass set to 25 u, melted the middle of the stack at 5000 K, held it at 3200 K for 4.5 ps, cooled it to 1400 K in 9 ps and then to 100 K, and relaxed it. r²SCAN in our DFT code at 500 eV (PAW, Γ point, dipole correction) then relaxed it for up to 12 steps, towards 0.12 eV/Å. Atoms tagged 0 stayed where the potentials put them, and those tagged 2 moved as one body. The undoped stacks' and crystalline oxides' values were calculated beforehand in our DFT code, with the same PAW files. A threshold shift is the vacuum step of a blank, which is the same stack with a layer of HfO₂, less this stack's. The learned potential is poor for open 4f shells, so it melted Lu in place of Tm, and only the DFT relaxation tells the two apart. There Tm is trivalent, with its 4f electrons held in the core, so their levels are left out of the gap.", "check_against_measurements": "This method missed its check: for six elements, differences between mean shifts were 0.32 V off, where 0.25 was allowed and predicting no change gives 0.44. That supports a large change's direction, and not its size. The other quantities are unchecked. No measured shift was compared for Sn. No measured shift was compared for Tm.", "limits": "There is no silicon channel, gate metal or fixed charge, and the layer was put at the interface by hand. The potentials have no explicit long-range electrostatics. PET-MAD's energies favour large dipoles more than r²SCAN's do, so it probably exaggerates differences between layers. The slab's free faces can set its gap. The melt's height is fixed by an assumed volume for each oxide, which the added thickness mostly repeats.", "note": "This is one small glass. Its step scatters from glass to glass by 0.6 to 1.2 V, depending on the layer, so only the mean of many is a prediction. A state's shares are as our DFT code divides it among the atoms, and another division would give other shares.", "caution": "Some of these results are doubtful; see the notes after them.", "zero_of_the_shifts": "The blank only adds HfO₂ to HfO₂, which should shift nothing, yet its vacuum step lies 0.26 ± 0.05 V from that of the stack with no layer, for an unknown cause. So the zero of these shifts is unsure by about that much, and those from the blank were mostly more negative than the measured ones. This layer's mean shift is negative from the blank and positive from the stack with no layer, so the calculation doesn't show which way it moves a threshold.", "threshold_shift_of_all_cells_V": {"mean": -0.07, "standard_error": 0.075, "cells": 117, "mean_from_the_stack_with_no_layer": 0.19}, "r2SCAN": {"vacuum_step_hafnia_less_silica_eV": -0.852, "slab_gap_eV": 2.105, "highest_filled_state_shares": {"Si": 0.0, "O": 0.96, "Hf": 0.04, "Sn": 0.0, "Tm": 0.0}, "lowest_empty_state_shares": {"Si": 0.04, "O": 0.54, "Hf": 0.02, "Sn": 0.39, "Tm": 0.01}, "threshold_shift_V": -0.927, "largest_force_left_eV_per_angstrom": 0.084, "dopants": {"Sn": {"effective_coordination_number": 4.63, "oxygen_bond_angstrom": 2.006, "share_of_its_oxygens_on_Si": 0.35, "share_of_its_oxygens_on_Hf": 0.62}, "Tm": {"effective_coordination_number": 5.5, "oxygen_bond_angstrom": 2.239, "share_of_its_oxygens_on_Si": 0.33, "share_of_its_oxygens_on_Hf": 0.58}}, "Si_O_Si_bridges": 42, "oxygens_on_one_Si": 12, "O_O_bonds": 0}, "structure_from_the_learned_potentials": {"cell_angstrom": [10.5, 10.5, 29.0], "elements": "Si O O Si O O O O O O O O O O Si O O O O Si O Si O Si O O O Si O O Si O Si Si O O O O O Si O O Si Si Si Si Si O O O O O O Si Si O O O Si Si Si Si O O O O O O Si Si O O O O O Hf O O Hf Hf O O O Hf Hf O Hf O Hf O O Hf O O O O O O O O O O Hf Hf O Hf O Hf Hf Hf O O Hf O O O O O O O O Hf O O O O O O Hf O O Hf O Hf Hf O Hf O Hf Hf Hf O O O O O O Sn O O Tm O O Sn O Sn O Tm O O Sn O O Sn Sn O O", "tags": "01100000110010110111111101010010011001101110101111100110110000110000011012222112121222122211122222122121112111112111221112112121122211112221212211111111111111111111111", "positions_angstrom": [[5.218, 5.362, 7.825], [1.298, 6.447, 11.504], [2.815, 2.136, 10.025], [4.324, 3.213, 5.936], [1.137, 1.319, 5.752], [6.629, 0.207, 5.955], [0.399, 10.289, 7.906], [4.559, 6.758, 7.266], [1.791, 2.675, 12.5], [4.367, 3.075, 11.89], [2.836, 3.386, 5.294], [2.194, 7.564, 6.482], [0.964, 8.488, 9.822], [7.838, 1.337, 8.072], [1.663, 2.968, 9.225], [8.219, 3.837, 9.091], [4.456, 1.588, 6.065], [8.947, 8.986, 9.553], [7.829, 6.548, 8.749], [1.795, 10.348, 12.698], [5.507, 5.673, 9.417], [4.789, 9.489, 9.138], [4.98, 10.089, 10.623], [5.935, 2.786, 11.581], [0.028, 6.51, 5.334], [3.164, 0.61, 12.193], [10.154, 7.907, 7.487], [0.856, 7.997, 11.366], [5.563, 3.87, 5.06], [4.366, 4.037, 7.359], [3.059, 2.134, 11.642], [4.326, 9.26, 6.114], [7.028, 4.199, 5.762], [8.836, 5.287, 8.792], [0.533, 0.276, 11.759], [3.38, 8.829, 8.478], [7.637, 2.713, 5.97], [5.904, 8.289, 9.142], [6.203, 1.345, 12.319], [1.472, 2.885, 6.031], [5.388, 9.464, 13.148], [9.784, 8.143, 11.847], [6.558, 6.917, 9.626], [0.607, 7.782, 6.164], [0.611, 5.164, 10.802], [0.201, 0.11, 6.285], [8.442, 8.533, 11.043], [8.331, 6.646, 16.404], [8.132, 7.171, 13.774], [6.029, 8.039, 15.662], [7.289, 7.152, 11.126], [1.792, 2.91, 7.622], [9.182, 0.542, 5.974], [8.952, 7.516, 15.147], [7.726, 2.32, 9.393], [9.522, 5.233, 7.383], [6.199, 2.608, 9.986], [0.23, 2.398, 9.649], [10.381, 8.952, 8.719], [7.81, 1.194, 6.47], [5.103, 0.162, 6.507], [3.623, 8.076, 7.053], [9.895, 5.736, 9.912], [8.424, 1.686, 10.693], [5.194, 0.178, 8.114], [0.514, 9.245, 5.45], [6.644, 5.122, 7.057], [0.252, 3.848, 5.558], [9.777, 5.136, 5.796], [5.99, 10.276, 11.895], [10.42, 4.209, 11.929], [8.309, 4.967, 5.074], [0.167, 0.475, 16.738], [5.44, 8.452, 22.115], [5.442, 5.734, 21.931], [1.944, 6.988, 23.512], [1.943, 5.734, 21.931], [1.582, 10.48, 14.265], [9.077, 6.002, 19.897], [5.438, 1.732, 23.504], [7.173, 9.689, 20.31], [3.688, 0.44, 23.869], [2.858, 6.942, 19.373], [7.189, 9.57, 22.401], [0.191, 4.325, 22.418], [1.938, 3.208, 22.122], [3.127, 7.027, 17.298], [7.187, 2.88, 23.938], [8.937, 1.733, 23.506], [8.94, 3.211, 22.125], [8.374, 2.505, 16.493], [0.681, 3.682, 13.934], [2.752, 1.256, 17.804], [7.189, 8.134, 23.934], [1.934, 0.484, 21.917], [8.944, 5.739, 21.937], [8.937, 0.486, 21.918], [1.942, 8.455, 22.114], [1.986, 8.744, 17.702], [0.188, 2.879, 23.94], [5.438, 0.482, 21.916], [0.235, 7.089, 19.681], [3.69, 4.322, 22.411], [1.038, 2.155, 17.639], [10.49, 4.621, 20.406], [5.651, 5.368, 19.674], [3.692, 8.136, 23.933], [1.81, 5.207, 19.709], [6.272, 6.184, 16.457], [4.7, 0.973, 17.73], [0.034, 7.05, 15.358], [0.82, 3.416, 16.073], [5.441, 6.986, 23.513], [9.363, 1.973, 18.993], [3.819, 4.623, 20.202], [3.712, 9.236, 20.262], [7.187, 0.438, 23.873], [3.694, 5.691, 23.885], [6.402, 4.692, 17.848], [5.272, 9.653, 18.077], [6.199, 2.022, 18.458], [3.691, 9.571, 22.397], [7.357, 4.316, 20.194], [9.653, 2.26, 13.471], [7.191, 5.691, 23.891], [4.266, 5.816, 15.991], [8.941, 8.457, 22.123], [8.262, 10.029, 17.979], [10.293, 5.296, 16.482], [5.441, 3.207, 22.119], [0.198, 5.692, 23.894], [1.937, 1.732, 23.505], [0.143, 9.766, 20.175], [5.613, 8.604, 19.649], [8.908, 0.161, 19.725], [7.408, 0.656, 14.868], [0.192, 9.573, 22.399], [0.186, 0.438, 23.874], [8.943, 6.99, 23.519], [1.792, 8.611, 19.672], [7.19, 4.325, 22.416], [4.858, 6.412, 12.851], [3.688, 2.88, 23.934], [0.195, 8.136, 23.933], [1.914, 8.732, 12.341], [9.203, 9.111, 15.351], [9.181, 4.842, 18.137], [6.744, 5.91, 13.094], [2.796, 7.857, 15.374], [6.666, 4.934, 14.865], [1.018, 9.163, 15.721], [1.994, 5.137, 14.035], [1.735, 4.494, 9.837], [8.739, 0.417, 16.323], [9.503, 4.585, 14.731], [3.454, 6.376, 14.222], [4.787, 0.728, 15.811], [7.922, 3.045, 14.447], [1.569, 5.783, 17.458], [7.483, 9.678, 11.608], [5.874, 9.855, 14.984], [6.872, 3.93, 12.377], [5.093, 6.908, 18.257], [10.171, 2.032, 11.516], [7.811, 3.207, 18.361], [7.043, 6.94, 19.872], [1.667, 3.469, 18.873]]}, "structure_after_r2SCAN": {"cell_angstrom": [10.5, 10.5, 29.0], "elements": "Si O O Si O O O O O O O O O O Si O O O O Si O Si O Si O O O Si O O Si O Si Si O O O O O Si O O Si Si Si Si Si O O O O O O Si Si O O O Si Si Si Si O O O O O O Si Si O O O O O Hf O O Hf Hf O O O Hf Hf O Hf O Hf O O Hf O O O O O O O O O O Hf Hf O Hf O Hf Hf Hf O O Hf O O O O O O O O Hf O O O O O O Hf O O Hf O Hf Hf O Hf O Hf Hf Hf O O O O O O Sn O O Tm O O Sn O Sn O Tm O O Sn O O Sn Sn O O", "tags": "01100000110010110111111101010010011001101110101111100110110000110000011012222112121222122211122222122121112111112111221112112121122211112221212211111111111111111111111", "positions_angstrom": [[5.218, 5.362, 7.825], [1.234, 6.39, 11.504], [2.734, 2.058, 9.98], [4.324, 3.213, 5.936], [1.137, 1.319, 5.752], [6.629, 0.207, 5.955], [0.399, 10.289, 7.906], [4.559, 6.758, 7.266], [1.683, 2.612, 12.419], [4.27, 3.026, 11.824], [2.836, 3.386, 5.294], [2.194, 7.564, 6.482], [0.949, 8.432, 9.81], [7.838, 1.337, 8.072], [1.59, 2.921, 9.21], [8.144, 3.864, 9.074], [4.456, 1.588, 6.065], [8.945, 9.004, 9.552], [7.812, 6.582, 8.697], [1.712, 10.307, 12.635], [5.506, 5.68, 9.411], [4.779, 9.497, 9.129], [4.965, 10.115, 10.6], [5.835, 2.772, 11.486], [0.028, 6.51, 5.334], [3.091, 0.558, 12.152], [10.154, 7.907, 7.487], [0.799, 7.941, 11.348], [5.563, 3.87, 5.06], [4.366, 4.037, 7.359], [2.969, 2.074, 11.592], [4.326, 9.26, 6.114], [7.028, 4.199, 5.762], [8.792, 5.301, 8.771], [0.472, 0.206, 11.654], [3.38, 8.829, 8.478], [7.637, 2.713, 5.97], [5.898, 8.312, 9.112], [6.154, 1.366, 12.279], [1.472, 2.885, 6.031], [5.302, 9.452, 13.078], [9.735, 8.102, 11.834], [6.546, 6.938, 9.584], [0.607, 7.782, 6.164], [0.526, 5.115, 10.799], [0.201, 0.11, 6.285], [8.405, 8.531, 11.027], [8.136, 6.58, 16.282], [7.979, 7.114, 13.654], [5.836, 7.95, 15.55], [7.248, 7.171, 11.077], [1.792, 2.91, 7.622], [9.182, 0.542, 5.974], [8.775, 7.452, 15.039], [7.671, 2.337, 9.363], [9.522, 5.233, 7.383], [6.115, 2.582, 9.898], [0.148, 2.341, 9.584], [10.381, 8.952, 8.719], [7.81, 1.194, 6.47], [5.103, 0.162, 6.507], [3.623, 8.076, 7.053], [9.835, 5.739, 9.908], [8.331, 1.713, 10.681], [5.194, 0.178, 8.114], [0.514, 9.245, 5.45], [6.644, 5.122, 7.057], [0.252, 3.848, 5.558], [9.777, 5.136, 5.796], [5.965, 10.281, 11.876], [10.3, 4.142, 11.879], [8.309, 4.967, 5.074], [-0.022, 0.387, 16.596], [5.176, 8.314, 21.95], [5.177, 5.594, 21.766], [1.679, 6.849, 23.347], [1.678, 5.595, 21.766], [1.456, 10.486, 14.188], [8.834, 5.897, 19.749], [5.174, 1.594, 23.339], [6.915, 9.565, 20.141], [3.424, 0.3, 23.704], [2.621, 6.86, 19.23], [6.925, 9.431, 22.236], [-0.074, 4.186, 22.253], [1.673, 3.069, 21.957], [2.907, 6.938, 17.161], [6.922, 2.741, 23.773], [8.672, 1.594, 23.341], [8.675, 3.072, 21.96], [8.171, 2.417, 16.354], [0.547, 3.57, 13.885], [2.531, 1.141, 17.719], [6.924, 7.995, 23.769], [1.669, 0.345, 21.752], [8.679, 5.6, 21.772], [8.672, 0.347, 21.752], [1.677, 8.316, 21.949], [1.759, 8.642, 17.549], [-0.077, 2.74, 23.775], [5.174, 0.343, 21.751], [-0.016, 6.985, 19.514], [3.425, 4.184, 22.246], [0.823, 2.048, 17.545], [10.235, 4.515, 20.242], [5.404, 5.25, 19.53], [3.427, 7.997, 23.768], [1.566, 5.124, 19.568], [6.07, 6.087, 16.343], [4.482, 0.874, 17.635], [-0.153, 6.973, 15.244], [0.641, 3.317, 15.976], [5.176, 6.847, 23.348], [9.137, 1.853, 18.844], [3.563, 4.523, 20.042], [3.46, 9.15, 20.1], [6.922, 0.299, 23.708], [3.429, 5.552, 23.72], [6.174, 4.58, 17.702], [5.032, 9.536, 17.92], [6.012, 1.901, 18.34], [3.426, 9.432, 22.232], [7.114, 4.191, 20.037], [9.547, 2.141, 13.399], [6.926, 5.552, 23.726], [4.076, 5.748, 15.838], [8.676, 8.318, 21.958], [8.043, 9.894, 17.818], [10.082, 5.216, 16.357], [5.176, 3.068, 21.954], [-0.066, 5.553, 23.729], [1.672, 1.594, 23.34], [-0.128, 9.647, 20.002], [5.357, 8.486, 19.503], [8.647, 0.048, 19.577], [7.219, 0.564, 14.766], [-0.073, 9.434, 22.234], [-0.079, 0.299, 23.709], [8.678, 6.85, 23.354], [1.544, 8.522, 19.518], [6.925, 4.186, 22.251], [4.714, 6.372, 12.752], [3.423, 2.741, 23.769], [-0.07, 7.996, 23.768], [1.847, 8.68, 12.333], [9.028, 9.046, 15.216], [8.947, 4.738, 17.978], [6.591, 5.863, 13.021], [2.63, 7.806, 15.227], [6.498, 4.846, 14.752], [0.832, 9.091, 15.578], [1.831, 5.053, 13.964], [1.65, 4.433, 9.846], [8.555, 0.339, 16.208], [9.335, 4.473, 14.613], [3.268, 6.324, 14.078], [4.584, 0.684, 15.707], [7.75, 2.929, 14.287], [1.359, 5.694, 17.31], [7.462, 9.686, 11.606], [5.682, 9.783, 14.946], [6.754, 3.945, 12.238], [4.858, 6.79, 18.12], [10.107, 1.964, 11.454], [7.597, 3.109, 18.216], [6.796, 6.815, 19.738], [1.433, 3.398, 18.72]]}, "notes_on_the_results": {"known_limit": "Where our DFT code holds a lanthanide's 4f shell in the core, it uses pslibrary's PAW files with an added f projector. That projector was set by agreement with VASP, so a repeat in VASP isn't wholly independent. "}, "run_times": ["melt and quench of 2 cells with the learned potential PET-MAD, 64 runs (167 atoms): 2,134 to 5,450 s each on 4 vCPUs (AMD EPYC, Intel Xeon).", "r²SCAN relaxation in our DFT code, 127 runs (167 atoms): 148 to 1,973 s each on 16 vCPUs (AMD EPYC, Intel Xeon).", "HSE06 single point in our DFT code, 4 runs (167 atoms): 492 to 807 s each on 16 vCPUs (AMD EPYC)."]}